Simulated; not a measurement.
{"formula": "C10H6N6O3", "space_group": "P-1", "property": "orbital make-up of the electronic states", "method": {"name": "r²SCAN+rVV10, with Löwdin's projections of the states", "program": "our DFT code", "known_error": "In our tests on 61 crystals, our DFT code and VASP agreed within 0.05 eV on a centre and 1 point on a share nine times in ten, but another choice of orbitals often changes a share by 10 to 60% of itself, and typically moves a centre by 0.1 eV, or by 0.3 for an early metal's d and 0.7 for a metal's p."}, "notes": ["Our DFT code projects the states on free atoms' orbitals, made orthogonal by Löwdin's method, and our own script averages over energy, so counts and shares are approximate.", "A shell's centre is the mean energy of the middle 80% of its filled states, over all its element's atoms, and its marks are the means around their 10% and 90% points. Its count includes its share of the bonds, so a formally empty shell has one too.", "What a shell has below the lowest energy that is counted, as in the 2s bands of N, O and F, is left out, so its count can be short.", "Energies are from the valence-band top, and states are counted down to −12 eV. A shell may have gaps between its marks, so its centre is a mean and needn't be a level. Weight in a distant band can pull a mark far out, and the centre too.", "The shares of the highest filled and the lowest empty state are means over any states that are degenerate with them. Those within 0.3 eV can differ, since a flatter band nearby can outweigh that state.", "The rest of the states lies in shells that aren't named, such as most elements' outer s, or in no orbital, as between the atoms.", "The remaining notes are on the crystal's structure and ground state.", "In a crystal of molecules, the gap in r²SCAN+rVV10 was typically 35 to 45% narrower than by G₀W₀ in our tests."], "structure": {"cell": {"a": 5.549, "b": 5.42, "c": 17.354, "alpha": 89.04, "beta": 93.35, "gamma": 90.47}, "sites": [["C", "2i", 0.0352, 0.4897, 0.1744], ["C", "2i", 0.1081, 0.4687, 0.0997], ["C", "2i", 0.1519, 0.6524, 0.2254], ["C", "2i", 0.2197, 0.452, 0.5844], ["C", "2i", 0.2943, 0.6165, 0.0747], ["C", "2i", 0.3378, 0.8011, 0.2011], ["C", "2i", 0.3574, 0.1265, 0.3], ["C", "2i", 0.406, 0.7839, 0.1249], ["C", "2i", 0.4472, 0.7566, 0.6635], ["C", "2i", 0.4519, 0.5444, 0.6122], ["H", "2i", 0.0202, 0.3373, 0.0608], ["H", "2i", 0.0442, 0.5225, 0.5967], ["H", "2i", 0.1112, 0.6241, 0.8064], ["H", "2i", 0.1039, 0.6621, 0.2848], ["H", "2i", 0.1648, 0.1483, 0.3031], ["H", "2i", 0.3493, 0.6098, 0.0161], ["O", "2i", 0.2922, 0.1278, 0.9569], ["O", "2i", 0.3542, 0.5487, 0.403], ["O", "2i", 0.4078, 0.8359, 0.8841], ["N", "2i", 0.2225, 0.2573, 0.541], ["N", "2i", 0.2391, 0.0908, 0.5041], ["N", "2i", 0.2418, 0.8605, 0.6873], ["N", "2i", 0.2982, 0.0308, 0.7367], ["N", "2i", 0.4165, 0.0487, 0.9069], ["N", "2i", 0.4568, 0.961, 0.2548]], "relaxed_in": "r²SCAN+rVV10", "starting_structure": "a measured one from the Crystallography Open Database"}, "values": {"filled_shells": {"C 2p": {"electrons_per_atom": 2.6, "centre_eV": -4.96, "lower_mark_eV": -9.7, "upper_mark_eV": -0.9}, "H 1s": {"electrons_per_atom": 0.7, "centre_eV": -6.1, "lower_mark_eV": -9.5, "upper_mark_eV": -3.5}, "O 2p": {"electrons_per_atom": 4.4, "centre_eV": -3.4, "lower_mark_eV": -8.2, "upper_mark_eV": -0.7}, "N 2p": {"electrons_per_atom": 2.7, "centre_eV": -5.49, "lower_mark_eV": -9.2, "upper_mark_eV": -1.2}}, "shares_within_0.3_eV_of_the_valence_band_top_percent": {"C 2p": 51, "N 2p": 30, "O 2p": 18, "the rest": 1}, "shares_within_0.3_eV_of_the_conduction_band_bottom_percent": {"O 2p": 43, "N 2p": 28, "C 2p": 26, "the rest": 3}, "shares_of_the_highest_filled_state_percent": {"C 2p": 48, "N 2p": 27, "O 2p": 24, "the rest": 1}, "shares_of_the_lowest_empty_state_percent": {"O 2p": 41, "C 2p": 29, "N 2p": 27, "the rest": 3}}, "ground_state": {"method": "r²SCAN+rVV10", "program": "our DFT code", "energy_above_hull_meV_per_atom": 475, "magnetic_order": "none"}, "notes_on_the_results": {"notes": ["The remaining notes are on the crystal's structure and ground state.", "Its volume ends 9% smaller than in the measured structure from which it began. The calculation leaves out thermal and zero-point expansion."]}, "run_times": {"this_property": ["Our DFT code, r²SCAN+rVV10 single point with density of states (50 atoms, 75 k-points, 400-point k-mesh for the density of states): 4.9 min on 16 vCPUs (Intel Xeon)."]}}